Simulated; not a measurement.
{"formula": "MgH2", "space_group": "P4_2/mnm", "property": "relaxed structure and ground state", "method": {"name": "r²SCAN", "program": "ABINIT 10.8.3", "in_general": "The crystal is relaxed with density functional theory in ABINIT, a plane-wave PAW code, using r²SCAN, a meta-GGA functional, with spin. DFT starts from a learned potential's guess (PET-MAD or PET-OMat) where that lies near the starting structure, and from the starting structure too where the guess goes far. A few collinear magnetic orders are tried wherever a moment survives, and the relaxation keeps the starting symmetry unless such an order lowers it. All this is at 0 K, for perfectly ordered crystals, without zero-point energy, spin–orbit coupling, a Hubbard U or long-range dispersion forces. ABINIT's PAW files are the JTH set, which was made with PBE."}, "structure": {"cell": {"a": 4.49, "c": 3}, "sites": [["Mg", "2a", 0, 0, 0], ["H", "4f", 0.3046, 0.3046, 0]], "relaxed_in": "r²SCAN", "starting_structure": "a measured one from the Crystallography Open Database", "before_relaxation": {"space_group": "P4_2/mnm", "cell": {"a": 4.517, "c": 3.021}, "sites": [["Mg", "2a", 0, 0, 0], ["H", "4f", 0.306, 0.306, 0]]}}, "values": {"volume_Å3_per_atom": 10.08, "density_g_per_cm3": 1.44, "formation_energy_eV_per_atom": -0.265, "band_gap_eV": 4.38, "least_direct_gap_eV": 5.25, "magnetic_order": "none"}, "measured": ["Measured at an unlisted temperature: a = 4.517 Å and c = 3.021 Å (Ellinger et al., Journal of the American Chemical Society 77, 2647, 1955; COD 4124639). The relaxed volume is 1.9% smaller. In the measured cell, the relaxed fractional coordinates put every atom within 0.01 Å of its measured place."], "notes_on_the_results": {"notes": ["Relaxed MgH₂: space group P4_2/mnm, 6 atoms in the primitive cell, 10.08 Å³ per atom, 1.44 g/cm³", "Neighbours: Mg has 6 H (2 at 1.93 and 4 at 1.95 Å) [MgH₆ octahedron, angles 79 to 101°]. H has 3 Mg (1 at 1.93 and 2 at 1.95 Å). The shortest Mg–Mg distance is 3.00 Å.", "Formation energy: −0.265 eV per atom, from hcp Mg (space group P6_3/mmc) and H₂ molecules.", "Magnetism: no moments survive from a start with parallel spins.", "Band gap (r²SCAN): 4.38 eV, indirect, from a point near k = (0.14, 0.14, 0.04) to a point near k = (0.4, 0.4, 0.5). The least direct gap is 5.25 eV, at a point near k = (0.36, 0.36, 0.5). Here k is in the reciprocal axes of the conventional cell."]}, "run_times": {"this_calculation": ["ABINIT, r²SCAN single point, 2 runs (6 atoms): 29 s (320 k-points) and 34 s (72 k-points, spin-polarised, light settings) on 16 vCPUs (AMD EPYC).", "The learned potential PET-OMat, finite-difference Hessian to precondition DFT's relaxation (6 atoms): 10 s on 4 vCPUs (Intel Xeon).", "ABINIT, r²SCAN relaxation (6 atoms, 72 k-points, 3 steps): 55 s on 16 vCPUs (AMD EPYC).", "ABINIT, r²SCAN single point with band energies (6 atoms, 144 k-points, bands at 142 k-points): 48 s on 16 vCPUs (AMD EPYC).", "Together these used 45 vCPU-minutes."]}}